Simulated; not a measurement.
{"material": "amorphous Al₇₀Zr₁₉Hf₁₁ oxide", "family": "amorphous high-κ oxides", "design": {"base": "Al", "second": "Zr", "second_percent": 19, "third": "Hf", "third_percent": 11, "fourth": null, "fourth_percent": 0, "nitrogen": 0}, "nominal_atomic_percent": {"Al": 26.42, "Hf": 4.15, "O": 62.26, "Zr": 7.17}, "method": "One cell of this glass, which learned potentials quenched from the melt and DFT then relaxed. One cell's values scatter about the glass's. Springs kept the hot anions from pairing. So fast a quench leaves more disorder than a real glass has, and the composition may really crystallise or unmix. VASP then calculated the cells in r²SCAN+rVV10 at one k-point, without spin. A cell counts as relaxed if no force is over 0.15 eV/Å. A learned potential proposes how the ions follow a strain or a field, and directions in which it slides are pinned. That can leave one cell's modulus a fifth too high. The moduli are Voigt's averages, an upper bound. Neighbours are counted within 1.32 times the cation's usual distance to its three nearest anions, and their means are over the cations. The mean bond length averages each kind of bond's median. The formation energy is from the elements' crystals and molecules, whose runs had their own cutoff and k-meshes, with no correction. The electrons' responses are plain r²SCAN's. The spectrum is of independent electrons on a finer mesh, with the empty bands raised by HSE06's shift. Tauc's line is fitted where α is 30,000 to 200,000 per cm, and no gap is given where it ends well below the cells' lowest transitions. The index is at 633 nm, from ε∞ in a finite field, with that spectrum's dispersion.", "check_against_measurements": {"summary": "Against measurements on dense films and bulk glasses of oxides and oxynitrides, this method's mean error, and its root-mean-square error in a change, were: density 1% low and 5% (45 cases); Young's modulus 18% low and 21% (29 cases); index 1% high and 3% (34 cases); dielectric constant κ 3% low and 37% (76 cases); Tauc gap 13% low and 23% (31 cases, and 1 with no value). Over amorphous materials of all sorts, they were 1% high and 2% for 50 bond lengths, and 1% high and 13% for 53 coordination numbers. No formation energy or thermal conductivity was compared.", "properties": {"density": {"bar": "met", "least_change_taken_as_resolved": "12%"}, "Young's modulus": {"bar": "missed, with an error in a change of 21% (23% among films), against a bar of 11% and 64% for predicting no change", "least_change_taken_as_resolved": "26%"}, "refractive index": {"bar": "missed, with an error in a change of 4.1% among films, against a bar of 3.5% and 19% for predicting no change", "least_change_taken_as_resolved": "7%"}, "dielectric constant κ": {"bar": "missed, with an error in a change of 37% (45% among films), against a bar of 15% and 90% for predicting no change", "least_change_taken_as_resolved": "57%"}, "Tauc gap": {"bar": "missed, with an error in a change of 23%, against a bar of 9% and 39% for predicting no change", "least_change_taken_as_resolved": "26%"}, "mean bond length": {"bar": "missed, with an error in a change of 2.7% among films, against a bar of 2% and 22% for predicting no change", "least_change_taken_as_resolved": "4%"}, "mean coordination number": {"bar": "missed, with an error in a change of 13% (15% among films), against a bar of 10% and 69% for predicting no change", "least_change_taken_as_resolved": "17%"}}}, "atoms_in_the_cell": {"Al": 26, "Hf": 4, "O": 61, "Zr": 7}, "density_g_per_cm3": 4.573, "youngs_modulus_gpa": 156.115, "mean_coordination": 5.135, "mean_bond_length_angstrom": 1.914, "formation_energy_ev_per_atom": -3.37, "static_dielectric_constant": 12.077, "refractive_index": 1.854, "tauc_gap_ev": 5.44, "bulk_modulus_gpa": 143.866, "shear_modulus_gpa": 59.173, "electronic_dielectric_constant": 3.361, "hse06_gap_between_levels_at_gamma_ev": 5.292, "failures": [], "structure_from_the_learned_potential": {"cubic_cell_side_angstrom": 10.323, "positions_angstrom": {"Al": [[2.795, 6.559, 0.411], [5.434, 2.347, 9.263], [6.771, 3.631, 3.929], [2.043, 9.13, 1.868], [2.194, 9.971, 6.919], [9.243, 6.54, 9.94], [7.232, 0.561, 4.26], [0.757, 5.847, 7.572], [4.916, 6.016, 4.664], [9.483, 0.469, 6.518], [10.293, 1.614, 1.215], [8.133, 5.099, 7.854], [7.736, 2.558, 1.538], [2.457, 1.375, 9.885], [7.324, 2.16, 6.966], [3.133, 8.181, 4.648], [7.722, 5.802, 1.836], [0.187, 9.091, 4.417], [3.226, 4.341, 9.273], [0.726, 1.68, 4.581], [4.154, 4.414, 2.061], [5.197, 3.974, 6.72], [2.497, 1.948, 2.419], [4.883, 7.57, 2.116], [8.401, 8.144, 6.794], [7.257, 7.974, 4.13]], "Hf": [[0.578, 4.272, 1.604], [9.314, 5.833, 4.789], [3.741, 7.027, 7.571], [2.042, 4.667, 4.748]], "O": [[7.618, 9.45, 3.273], [8.123, 6.65, 3.328], [4.365, 1.823, 2.68], [7.723, 0.662, 5.979], [6.003, 2.812, 5.55], [9.287, 8.012, 5.039], [1.588, 2.389, 0.808], [0.427, 9.015, 2.681], [6.964, 9.791, 0.574], [6.496, 6.931, 1.238], [2.148, 2.831, 8.786], [5.153, 5.722, 6.391], [7.293, 4.168, 2.179], [0.771, 5.949, 5.83], [7.333, 8.826, 8.112], [4.777, 8.799, 0.849], [3.167, 6.365, 4.665], [4.249, 8.306, 5.992], [3.736, 0.493, 6.571], [8.712, 1.054, 1.779], [8.513, 6.361, 6.704], [2.587, 3.855, 2.83], [5.219, 4.611, 3.59], [9.117, 1.919, 7.531], [9.007, 8.236, 10.269], [1.757, 5.14, 0.241], [9.409, 3.122, 0.776], [6.137, 1.283, 7.952], [9.753, 9.27, 7.39], [2.397, 5.255, 7.732], [0.721, 3.254, 5.491], [9.809, 0.389, 4.685], [0.129, 0.022, 0.371], [4.223, 1.156, 9.83], [6.936, 8.394, 5.778], [1.808, 0.187, 8.719], [5.604, 7.356, 3.745], [3.569, 3.561, 5.628], [9.387, 5.724, 1.127], [7.031, 3.822, 7.546], [2.716, 0.362, 1.366], [0.514, 2.239, 2.872], [7.707, 6.081, 9.257], [4.124, 3.758, 0.455], [7.089, 2.003, 3.279], [4.604, 3.602, 8.314], [3.327, 8.536, 2.957], [3.917, 6.212, 9.432], [8.103, 4.319, 4.847], [0.429, 5.17, 3.427], [6.423, 2.092, 0.421], [3.82, 6.183, 1.814], [2.135, 8.26, 7.734], [4.928, 8.452, 8.424], [1.733, 9.049, 5.261], [9.888, 4.515, 7.965], [1.869, 8.06, 0.454], [0.975, 0.992, 6.476], [0.199, 6.895, 8.82], [5.565, 0.165, 4.761], [2.375, 1.253, 4.118]], "Zr": [[6.458, 8.146, 9.81], [4.199, 1.637, 4.931], [0.6, 8.935, 9.208], [0.638, 2.812, 7.51], [5.085, 0.52, 1.185], [5.707, 9.675, 6.86], [8.79, 9.475, 1.524]]}}, "structure_relaxed_by_dft": {"cubic_cell_side_angstrom": 10.324, "positions_angstrom": {"Al": [[2.798, 6.564, 0.408], [5.429, 2.345, 9.256], [6.764, 3.627, 3.927], [2.044, 9.131, 1.871], [2.187, 9.977, 6.921], [9.258, 6.538, 9.944], [7.224, 0.56, 4.255], [0.763, 5.845, 7.57], [4.918, 6.022, 4.666], [9.476, 0.473, 6.522], [10.287, 1.617, 1.226], [8.137, 5.094, 7.856], [7.731, 2.56, 1.528], [2.452, 1.372, 9.892], [7.325, 2.161, 6.965], [3.136, 8.189, 4.652], [7.718, 5.797, 1.837], [0.185, 9.094, 4.417], [3.231, 4.346, 9.279], [0.726, 1.687, 4.589], [4.157, 4.421, 2.06], [5.193, 3.975, 6.718], [2.495, 1.952, 2.423], [4.884, 7.573, 2.12], [8.403, 8.138, 6.796], [7.267, 7.971, 4.129]], "Hf": [[0.577, 4.273, 1.601], [9.322, 5.826, 4.789], [3.737, 7.029, 7.567], [2.049, 4.667, 4.746]], "O": [[7.617, 9.452, 3.274], [8.117, 6.635, 3.335], [4.36, 1.811, 2.678], [7.725, 0.667, 5.971], [6.006, 2.808, 5.556], [9.287, 8.005, 5.029], [1.583, 2.395, 0.813], [0.432, 9.02, 2.682], [6.974, 9.782, 0.569], [6.493, 6.926, 1.242], [2.154, 2.837, 8.797], [5.152, 5.724, 6.391], [7.285, 4.165, 2.175], [0.783, 5.945, 5.83], [7.341, 8.819, 8.116], [4.78, 8.799, 0.852], [3.167, 6.373, 4.664], [4.256, 8.301, 5.989], [3.729, 0.492, 6.567], [8.705, 1.064, 1.795], [8.524, 6.355, 6.705], [2.593, 3.857, 2.827], [5.216, 4.611, 3.595], [9.109, 1.925, 7.528], [9.034, 8.231, 10.279], [1.762, 5.143, 0.234], [9.401, 3.125, 0.773], [6.13, 1.279, 7.943], [9.752, 9.268, 7.384], [2.408, 5.266, 7.735], [0.731, 3.261, 5.499], [9.811, 0.391, 4.686], [0.112, 0.033, 0.371], [4.218, 1.153, 9.826], [6.944, 8.392, 5.776], [1.794, 0.197, 8.717], [5.606, 7.361, 3.744], [3.576, 3.567, 5.63], [9.385, 5.724, 1.134], [7.029, 3.819, 7.556], [2.706, 0.367, 1.361], [0.508, 2.249, 2.878], [7.718, 6.093, 9.253], [4.133, 3.759, 0.456], [7.065, 1.998, 3.273], [4.599, 3.599, 8.311], [3.328, 8.542, 2.959], [3.926, 6.217, 9.434], [8.108, 4.305, 4.837], [0.43, 5.16, 3.431], [6.424, 2.081, 0.408], [3.816, 6.187, 1.816], [2.138, 8.27, 7.735], [4.924, 8.451, 8.426], [1.731, 9.05, 5.266], [9.893, 4.514, 7.965], [1.873, 8.064, 0.456], [0.968, 0.994, 6.476], [0.21, 6.893, 8.819], [5.564, 0.159, 4.764], [2.37, 1.261, 4.12]], "Zr": [[6.454, 8.129, 9.804], [4.199, 1.633, 4.935], [0.598, 8.932, 9.209], [0.641, 2.807, 7.521], [5.086, 0.522, 1.183], [5.712, 9.671, 6.866], [8.787, 9.483, 1.519]]}}, "run_times": ["melt and quench on the learned potential PET-MAD-S 1.6 (with VASP's single points, to correct its pressure), 6 runs (98 atoms): 5,560 to 5,667 s each on 4 vCPUs (AMD EPYC).", "r²SCAN+rVV10 relaxation in VASP, 6 runs (98 atoms): 228 to 361 s each on 16 vCPUs (AMD EPYC, Intel Xeon).", "r²SCAN response to a field in VASP, 4 runs (98 atoms): 559 to 1,671 s each on 16 vCPUs (AMD EPYC, Intel Xeon).", "r²SCAN+rVV10 force constants in VASP, 4 runs (98 atoms): 537 to 869 s each on 16 vCPUs (AMD EPYC).", "r²SCAN+rVV10 elastic constants in VASP, 6 runs (98 atoms): 553 to 1,082 s each on 16 vCPUs (AMD EPYC, Intel Xeon).", "HSE06 levels in VASP, 4 runs (98 atoms): 124 to 210 s each on 16 vCPUs (AMD EPYC, Intel Xeon).", "r²SCAN optical spectrum in VASP, 4 runs (98 atoms): 422 to 878 s each on 16 vCPUs (AMD EPYC, Intel Xeon)."]}